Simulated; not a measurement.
{"material": "amorphous B₁O₀.₉₁N₀.₃₉ on 4H-SiC", "family": "amorphous insulators on GaN and silicon carbide", "design": {"channel": "4H-SiC", "host": "B", "guest": null, "share": 0.4, "nitrogen": 0.3}, "what": "one periodic stack of amorphous B₁O₀.₉₁N₀.₃₉ and 4H-SiC(0001), with two interfaces", "formula": "B58C120H24N26O60Si120", "method": "Quenched from the melt with the learned potential PET-MAD, and partly relaxed in r²SCAN with the channel's inner planes held. The barriers use this stack's line-up, HSE06 edges for the channel, and dielectric-dependent PBE0 edges for the vibrating glass. The channel is two mirrored halves, whose backs are capped with hydrogen and face each other across a gap.", "check_against_measurements": {"summary": "Barriers for holes were compared with 18 photoemission values from three groups, mostly of simple oxides on GaN. A change of insulator within one group's values was 0.63 eV off, against 1.03 eV for predicting no change, but among the metal oxides alone it was hardly better than predicting no change. Barriers for electrons failed the same check (1.6 eV off, no better than no change), and oxynitrides, the interface's own dipole and the other properties are unchecked.", "properties": {"barrier for holes": {"bar": "missed, with an error in a change of 0.63 eV, where 0.5 was allowed and predicting no change gives 1.03", "least_change_taken_as_resolved": "0.65 eV"}}, "failed": {"barrier for electrons": "an error in a change of 1.63 eV, against a bar of 0.50 and 1.60 for predicting no change"}}, "known_limit": "Against 12 measured cases on GaN and SiC, ten of this method's conduction edges were within about 0.8 eV, as often high as low. MgO's was about 3 eV too low, and that of an oxide of Al and Ti 1.5 eV too high. So a change in the barrier for electrons between insulators was no better than predicting none.", "caveats": ["By our own rule, a cell is partly crystallised if its cations' strongest Bragg peak is over half a perfect crystal's. Glassy ones have 0.15 to 0.4 of it, and some lie between.", "The hybrid's gaps of these glasses can miss those of real films by about 2 eV either way. Silica's is 9.9 eV against a measured 8.9 (Afanas'ev and Stesmans, 2000), and MgO's barriers on GaN are 2.3 eV for holes and 0.1 for electrons, against a measured 1.2 and 2.8 (Supardan and colleagues, 2019)."], "quench_ps": 13.8, "partly_crystallised": false, "strongest_bragg_peak_of_the_cations": 0.156, "barriers_ev": {"electrons": 3.892, "holes": 1.084}, "r2scan_gap_at_one_k_point_ev": 2.123, "largest_force_left_ev_angstrom": 0.087, "structure_from_learned_potential": {"lattice_angstrom": [[9.228, 5.328, 0.0], [-9.228, 5.328, 0.0], [0.0, 0.0, 46.979]], "sites_fractional": [["Si", 0.9947, 0.5016, 0.5841], ["Si", 0.1595, 0.8335, 0.582], ["Si", 0.0027, 0.9979, 0.5832], ["Si", 0.1697, 0.3417, 0.5837], ["Si", 0.33, 0.6695, 0.5803], ["Si", 0.3402, 0.1745, 0.585], ["Si", 0.5035, 0.5064, 0.5816], ["Si", 0.6695, 0.8422, 0.5814], ["Si", 0.4954, 1.0, 0.584], ["Si", 0.6687, 0.3355, 0.5825], ["Si", 0.8234, 0.6669, 0.5833], ["Si", 0.8322, 0.1637, 0.5831], ["C", 0.161, 0.667, 0.5695], ["C", 0.3308, 0.0027, 0.5709], ["C", 0.1694, 0.1707, 0.5721], ["C", 0.3349, 0.5033, 0.5692], ["C", 0.4999, 0.8375, 0.5696], ["C", 0.5022, 0.3372, 0.57], ["C", 0.6651, 0.6733, 0.5687], ["C", 0.839, 0.0034, 0.5692], ["C", 0.665, 0.1654, 0.5706], ["C", 0.8315, 0.504, 0.57], ["C", 0.9934, 0.8304, 0.5692], ["C", 0.9981, 0.3349, 0.5714], ["Si", 0.1647, 0.6664, 0.5294], ["Si", 0.3331, 0.001, 0.53], ["Si", 0.1674, 0.1674, 0.5304], ["Si", 0.3336, 0.5002, 0.5292], ["Si", 0.5002, 0.8345, 0.5293], ["Si", 0.5001, 0.3335, 0.5296], ["Si", 0.6667, 0.668, 0.529], ["Si", 0.8349, 0.0006, 0.5292], ["Si", 0.6661, 0.1661, 0.5299], ["Si", 0.8334, 0.5011, 0.5297], ["Si", 0.9981, 0.8322, 0.5293], ["Si", 0.9995, 0.3335, 0.5301], ["C", 0.1667, 0.5, 0.5164], ["C", 0.3333, 0.8333, 0.5164], ["C", 0.1667, 1.0, 0.5164], ["C", 0.3333, 0.3333, 0.5164], ["C", 0.5, 0.6667, 0.5164], ["C", 0.5, 0.1667, 0.5164], ["C", 0.6667, 0.5, 0.5164], ["C", 0.8333, 0.8333, 0.5164], ["C", 0.6667, 1.0, 0.5164], ["C", 0.8333, 0.3333, 0.5164], ["C", 0.0, 0.6667, 0.5164], ["C", 0.0, 0.1667, 0.5164], ["Si", 0.1667, 0.5, 0.4761], ["Si", 0.3333, 0.8333, 0.4761], ["Si", 0.1667, 1.0, 0.4761], ["Si", 0.3333, 0.3333, 0.4761], ["Si", 0.5, 0.6667, 0.4761], ["Si", 0.5, 0.1667, 0.4761], ["Si", 0.6667, 0.5, 0.4761], ["Si", 0.8333, 0.8333, 0.4761], ["Si", 0.6667, 1.0, 0.4761], ["Si", 0.8333, 0.3333, 0.4761], ["Si", 0.0, 0.6667, 0.4761], ["Si", 0.0, 0.1667, 0.4761], ["C", 0.1667, 0.6667, 0.4627], ["C", 0.3333, 0.0, 0.4627], ["C", 0.1667, 0.1667, 0.4627], ["C", 0.3333, 0.5, 0.4627], ["C", 0.5, 0.8333, 0.4627], ["C", 0.5, 0.3333, 0.4627], ["C", 0.6667, 0.6667, 0.4627], ["C", 0.8333, 0.0, 0.4627], ["C", 0.6667, 0.1667, 0.4627], ["C", 0.8333, 0.5, 0.4627], ["C", 0.0, 0.8333, 0.4627], ["C", 0.0, 0.3333, 0.4627], ["Si", 0.1667, 0.6667, 0.4225], ["Si", 0.3333, 0.0, 0.4225], ["Si", 0.1667, 0.1667, 0.4225], ["Si", 0.3333, 0.5, 0.4225], ["Si", 0.5, 0.8333, 0.4225], ["Si", 0.5, 0.3333, 0.4225], ["Si", 0.6667, 0.6667, 0.4225], ["Si", 0.8333, 0.0, 0.4225], ["Si", 0.6667, 0.1667, 0.4225], ["Si", 0.8333, 0.5, 0.4225], ["Si", 0.0, 0.8333, 0.4225], ["Si", 0.0, 0.3333, 0.4225], ["C", 1.0, 0.5, 0.4093], ["C", 0.1667, 0.8333, 0.4093], ["C", 0.0, 0.0, 0.4093], ["C", 0.1667, 0.3333, 0.4093], ["C", 0.3333, 0.6667, 0.4093], ["C", 0.3333, 0.1667, 0.4093], ["C", 0.5, 0.5, 0.4093], ["C", 0.6667, 0.8333, 0.4093], ["C", 0.5, 1.0, 0.4093], ["C", 0.6667, 0.3333, 0.4093], ["C", 0.8333, 0.6667, 0.4093], ["C", 0.8333, 0.1667, 0.4093], ["Si", 1.0, 0.5, 0.3689], ["Si", 0.1667, 0.8333, 0.3689], ["Si", 0.0, 0.0, 0.3689], ["Si", 0.1667, 0.3333, 0.3689], ["Si", 0.3333, 0.6667, 0.3689], ["Si", 0.3333, 0.1667, 0.3689], ["Si", 0.5, 0.5, 0.3689], ["Si", 0.6667, 0.8333, 0.3689], ["Si", 0.5, 1.0, 0.3689], ["Si", 0.6667, 0.3333, 0.3689], ["Si", 0.8333, 0.6667, 0.3689], ["Si", 0.8333, 0.1667, 0.3689], ["C", 0.1667, 0.6667, 0.3555], ["C", 0.3333, 0.0, 0.3555], ["C", 0.1667, 0.1667, 0.3555], ["C", 0.3333, 0.5, 0.3555], ["C", 0.5, 0.8333, 0.3555], ["C", 0.5, 0.3333, 0.3555], ["C", 0.6667, 0.6667, 0.3555], ["C", 0.8333, 0.0, 0.3555], ["C", 0.6667, 0.1667, 0.3555], ["C", 0.8333, 0.5, 0.3555], ["C", 0.0, 0.8333, 0.3555], ["C", 0.0, 0.3333, 0.3555], ["H", 0.1667, 0.6667, 0.3327], ["H", 0.3333, 0.0, 0.3327], ["H", 0.1667, 0.1667, 0.3327], ["H", 0.3333, 0.5, 0.3327], ["H", 0.5, 0.8333, 0.3327], ["H", 0.5, 0.3333, 0.3327], ["H", 0.6667, 0.6667, 0.3327], ["H", 0.8333, 0.0, 0.3327], ["H", 0.6667, 0.1667, 0.3327], ["H", 0.8333, 0.5, 0.3327], ["H", 0.0, 0.8333, 0.3327], ["H", 0.0, 0.3333, 0.3327], ["Si", 0.0016, 0.5047, 0.0009], ["Si", 0.1712, 0.8398, 0.9994], ["Si", 0.9886, 0.995, 0.0007], ["Si", 0.1632, 0.3333, 0.001], ["Si", 0.3244, 0.6645, 0.0014], ["Si", 0.3337, 0.1713, 0.9975], ["Si", 0.4945, 0.5053, 0.0008], ["Si", 0.666, 0.8367, 0.0014], ["Si", 0.4993, 0.993, 0.0001], ["Si", 0.6566, 0.3294, 0.9999], ["Si", 0.831, 0.664, 0.0009], ["Si", 0.8314, 0.1711, 0.0014], ["C", 0.1645, 0.672, 0.0144], ["C", 0.3369, 0.0056, 0.0123], ["C", 0.1622, 0.1626, 0.0114], ["C", 0.3281, 0.4998, 0.015], ["C", 0.496, 0.8276, 0.0141], ["C", 0.4952, 0.3362, 0.0132], ["C", 0.6668, 0.6684, 0.0132], ["C", 0.8305, 0.0034, 0.0149], ["C", 0.662, 0.1651, 0.0129], ["C", 0.8289, 0.4958, 0.0125], ["C", 0.9995, 0.8327, 0.0123], ["C", 0.9986, 0.3359, 0.0138], ["Si", 0.1667, 0.668, 0.0541], ["Si", 0.3343, 0.0016, 0.0531], ["Si", 0.1664, 0.1659, 0.053], ["Si", 0.3325, 0.5, 0.0544], ["Si", 0.4991, 0.8321, 0.054], ["Si", 0.4986, 0.3335, 0.0535], ["Si", 0.6666, 0.6668, 0.0537], ["Si", 0.833, 0.0009, 0.0544], ["Si", 0.6654, 0.1662, 0.0536], ["Si", 0.8323, 0.499, 0.0535], ["Si", 0.0003, 0.8332, 0.0534], ["Si", 0.0002, 0.334, 0.054], ["C", 0.1667, 0.5, 0.0669], ["C", 0.3333, 0.8333, 0.0669], ["C", 0.1667, 1.0, 0.0669], ["C", 0.3333, 0.3333, 0.0669], ["C", 0.5, 0.6667, 0.0669], ["C", 0.5, 0.1667, 0.0669], ["C", 0.6667, 0.5, 0.0669], ["C", 0.8333, 0.8333, 0.0669], ["C", 0.6667, 1.0, 0.0669], ["C", 0.8333, 0.3333, 0.0669], ["C", 0.0, 0.6667, 0.0669], ["C", 0.0, 0.1667, 0.0669], ["Si", 0.1667, 0.5, 0.1072], ["Si", 0.3333, 0.8333, 0.1072], ["Si", 0.1667, 1.0, 0.1072], ["Si", 0.3333, 0.3333, 0.1072], ["Si", 0.5, 0.6667, 0.1072], ["Si", 0.5, 0.1667, 0.1072], ["Si", 0.6667, 0.5, 0.1072], ["Si", 0.8333, 0.8333, 0.1072], ["Si", 0.6667, 1.0, 0.1072], ["Si", 0.8333, 0.3333, 0.1072], ["Si", 0.0, 0.6667, 0.1072], ["Si", 0.0, 0.1667, 0.1072], ["C", 0.1667, 0.6667, 0.1206], ["C", 0.3333, 0.0, 0.1206], ["C", 0.1667, 0.1667, 0.1206], ["C", 0.3333, 0.5, 0.1206], ["C", 0.5, 0.8333, 0.1206], ["C", 0.5, 0.3333, 0.1206], ["C", 0.6667, 0.6667, 0.1206], ["C", 0.8333, 0.0, 0.1206], ["C", 0.6667, 0.1667, 0.1206], ["C", 0.8333, 0.5, 0.1206], ["C", 0.0, 0.8333, 0.1206], ["C", 0.0, 0.3333, 0.1206], ["Si", 0.1667, 0.6667, 0.1608], ["Si", 0.3333, 0.0, 0.1608], ["Si", 0.1667, 0.1667, 0.1608], ["Si", 0.3333, 0.5, 0.1608], ["Si", 0.5, 0.8333, 0.1608], ["Si", 0.5, 0.3333, 0.1608], ["Si", 0.6667, 0.6667, 0.1608], ["Si", 0.8333, 0.0, 0.1608], ["Si", 0.6667, 0.1667, 0.1608], ["Si", 0.8333, 0.5, 0.1608], ["Si", 0.0, 0.8333, 0.1608], ["Si", 0.0, 0.3333, 0.1608], ["C", 1.0, 0.5, 0.1741], ["C", 0.1667, 0.8333, 0.1741], ["C", 0.0, 0.0, 0.1741], ["C", 0.1667, 0.3333, 0.1741], ["C", 0.3333, 0.6667, 0.1741], ["C", 0.3333, 0.1667, 0.1741], ["C", 0.5, 0.5, 0.1741], ["C", 0.6667, 0.8333, 0.1741], ["C", 0.5, 1.0, 0.1741], ["C", 0.6667, 0.3333, 0.1741], ["C", 0.8333, 0.6667, 0.1741], ["C", 0.8333, 0.1667, 0.1741], ["Si", 1.0, 0.5, 0.2144], ["Si", 0.1667, 0.8333, 0.2144], ["Si", 0.0, 0.0, 0.2144], ["Si", 0.1667, 0.3333, 0.2144], ["Si", 0.3333, 0.6667, 0.2144], ["Si", 0.3333, 0.1667, 0.2144], ["Si", 0.5, 0.5, 0.2144], ["Si", 0.6667, 0.8333, 0.2144], ["Si", 0.5, 1.0, 0.2144], ["Si", 0.6667, 0.3333, 0.2144], ["Si", 0.8333, 0.6667, 0.2144], ["Si", 0.8333, 0.1667, 0.2144], ["C", 0.1667, 0.6667, 0.2278], ["C", 0.3333, 0.0, 0.2278], ["C", 0.1667, 0.1667, 0.2278], ["C", 0.3333, 0.5, 0.2278], ["C", 0.5, 0.8333, 0.2278], ["C", 0.5, 0.3333, 0.2278], ["C", 0.6667, 0.6667, 0.2278], ["C", 0.8333, 0.0, 0.2278], ["C", 0.6667, 0.1667, 0.2278], ["C", 0.8333, 0.5, 0.2278], ["C", 0.0, 0.8333, 0.2278], ["C", 0.0, 0.3333, 0.2278], ["H", 0.1667, 0.6667, 0.2506], ["H", 0.3333, 0.0, 0.2506], ["H", 0.1667, 0.1667, 0.2506], ["H", 0.3333, 0.5, 0.2506], ["H", 0.5, 0.8333, 0.2506], ["H", 0.5, 0.3333, 0.2506], ["H", 0.6667, 0.6667, 0.2506], ["H", 0.8333, 0.0, 0.2506], ["H", 0.6667, 0.1667, 0.2506], ["H", 0.8333, 0.5, 0.2506], ["H", 0.0, 0.8333, 0.2506], ["H", 0.0, 0.3333, 0.2506], ["O", 0.1624, 0.0125, 0.9287], ["B", 0.4425, 0.8502, 0.7185], ["B", 0.0225, 0.3271, 0.773], ["B", 0.7849, 0.9401, 0.6826], ["O", 0.3877, 0.4762, 0.8655], ["O", 0.3751, 0.7865, 0.8359], ["B", 0.3166, 0.5087, 0.9633], ["B", 0.7425, 0.4402, 0.8198], ["B", 0.3878, 0.3491, 0.867], ["O", 0.6294, 0.6607, 0.657], ["O", 0.3316, 0.844, 0.7891], ["O", 0.9047, 0.3426, 0.7746], ["O", 0.3631, 0.1918, 0.62], ["B", 0.7794, 0.2366, 0.7627], ["B", 0.499, 0.7266, 0.9073], ["B", 0.2057, 0.2077, 0.6799], ["B", 0.5898, 0.5917, 0.6831], ["O", 0.9491, 0.9754, 0.9663], ["N", 0.4914, 0.9503, 0.9636], ["B", 0.2101, 0.9217, 0.9363], ["B", 0.5109, 0.5197, 0.9369], ["O", 0.313, 0.6776, 0.6141], ["B", 0.483, 0.5124, 0.7303], ["N", 0.8007, 0.887, 0.7058], ["O", 0.9453, 0.7581, 0.7952], ["O", 0.3253, 0.9208, 0.9226], ["N", 0.8633, 0.7228, 0.9131], ["O", 0.7685, 0.0004, 0.6602], ["B", 0.0849, 0.208, 0.7265], ["B", 0.8861, 0.1767, 0.9412], ["N", 0.6129, 0.8134, 0.8427], ["B", 0.6147, 0.0816, 0.7465], ["B", 0.6817, 0.3426, 0.6453], ["B", 0.3479, 0.5909, 0.7005], ["N", 0.1942, 0.242, 0.9214], ["B", 0.8465, 0.6893, 0.9391], ["B", 0.0151, 0.8399, 0.7713], ["N", 0.0694, 0.2571, 0.7524], ["N", 0.4885, 0.7396, 0.7961], ["O", 0.2029, 0.4927, 0.7037], ["N", 0.2975, 0.151, 0.6705], ["O", 0.8114, 0.044, 0.8531], ["O", 0.2119, 0.1782, 0.7808], ["O", 0.2098, 0.3158, 0.6638], ["B", 0.4083, 0.2178, 0.6482], ["N", 0.0035, 0.5296, 0.8761], ["O", 0.1907, 0.4783, 0.8884], ["B", 0.3939, 0.7938, 0.807], ["O", 0.9776, 0.496, 0.6187], ["O", 0.8206, 0.1321, 0.6181], ["O", 0.3395, 0.5578, 0.653], ["B", 0.2468, 0.4162, 0.6439], ["B", 0.6159, 0.7738, 0.8139], ["B", 0.2415, 0.0006, 0.6659], ["B", 0.0807, 0.4764, 0.6909], ["N", 0.8156, 0.398, 0.6618], ["N", 0.6315, 0.1699, 0.7719], ["B", 0.1087, 0.5431, 0.8964], ["O", 0.9527, 0.4159, 0.7055], ["B", 0.2411, 0.1545, 0.9372], ["B", 0.924, 0.5872, 0.8605], ["N", 0.8596, 0.4732, 0.8388], ["B", 0.4589, 0.6461, 0.7737], ["N", 0.6812, 0.8684, 0.9649], ["B", 0.6484, 0.4455, 0.7126], ["N", 0.4688, 0.5608, 0.7017], ["O", 0.8249, 0.6543, 0.9657], ["O", 0.9016, 0.7005, 0.8627], ["O", 0.8427, 0.0425, 0.93], ["O", 0.0802, 0.5157, 0.6631], ["O", 0.3742, 0.7324, 0.7043], ["B", 0.1251, 0.3003, 0.938], ["O", 0.0196, 0.5265, 0.9662], ["O", 0.0107, 0.9749, 0.6183], ["N", 0.5028, 0.9666, 0.7328], ["O", 0.6853, 0.3377, 0.6166], ["O", 0.1374, 0.8378, 0.6166], ["O", 0.3397, 0.9545, 0.6611], ["B", 0.7497, 0.8993, 0.8582], ["O", 0.1349, 0.6077, 0.9225], ["N", 0.4332, 0.5539, 0.7542], ["O", 0.6246, 0.3198, 0.9653], ["O", 0.9989, 0.2962, 0.9289], ["B", 0.1592, 0.2086, 0.8911], ["O", 0.8059, 0.8456, 0.8769], ["O", 0.1177, 0.3455, 0.7953], ["O", 0.7868, 0.6624, 0.6186], ["B", 0.857, 0.7553, 0.8846], ["O", 0.5131, 0.3507, 0.8587], ["B", 0.8252, 0.392, 0.693], ["O", 0.4855, 0.998, 0.6191], ["B", 0.5481, 0.1874, 0.7934], ["O", 0.5263, 0.5242, 0.6164], ["B", 0.8743, 0.8717, 0.7275], ["B", 0.8235, 0.953, 0.9531], ["B", 0.292, 0.9475, 0.784], ["B", 0.9303, 0.1674, 0.8621], ["O", 0.1863, 0.3736, 0.6176], ["B", 0.369, 0.6829, 0.6399], ["B", 0.3537, 0.9016, 0.9506], ["O", 0.7248, 0.5511, 0.8092], ["B", 0.6519, 0.6185, 0.631], ["B", 0.324, 0.1887, 0.7966], ["N", 0.3562, 0.1997, 0.9596], ["N", 0.3869, 0.0984, 0.7918], ["B", 0.5723, 0.8895, 0.9501], ["O", 0.0947, 0.9113, 0.6604], ["N", 0.4642, 0.5289, 0.9654], ["O", 0.686, 0.8697, 0.6166], ["N", 0.2075, 0.8537, 0.9632], ["B", 0.1459, 0.5904, 0.9509], ["O", 0.6839, 0.5464, 0.6916], ["O", 0.7328, 0.7733, 0.8023], ["B", 0.4201, 0.9226, 0.6436], ["O", 0.533, 0.4074, 0.9298], ["B", 0.4718, 0.7757, 0.854], ["O", 0.5145, 0.6112, 0.9163], ["O", 0.7648, 0.1515, 0.7392], ["N", 0.6114, 0.296, 0.8155], ["O", 0.7177, 0.3675, 0.7122], ["N", 0.4201, 0.7064, 0.8812], ["O", 0.0283, 0.1619, 0.8795], ["B", 0.9339, 0.4126, 0.8548], ["B", 0.8033, 0.695, 0.8026], ["N", 0.1187, 0.1633, 0.7043], ["O", 0.1637, 0.9054, 0.7712], ["B", 0.956, 0.4692, 0.647], ["B", 0.7586, 0.9988, 0.6308], ["O", 0.3792, 0.292, 0.8172], ["O", 0.4452, 0.8137, 0.6528], ["O", 0.9393, 0.2911, 0.8517], ["O", 0.5525, 0.432, 0.7332], ["B", 0.505, 0.3068, 0.9513], ["B", 0.3274, 0.5484, 0.8779], ["B", 0.0748, 0.9042, 0.6315], ["N", 0.2909, 0.63, 0.9639], ["B", 0.5022, 0.3108, 0.831], ["O", 0.5486, 0.2929, 0.6578], ["O", 0.8311, 0.1871, 0.9667], ["N", 0.1879, 0.3627, 0.9652], ["B", 0.1508, 0.2593, 0.7776], ["N", 0.9381, 0.8514, 0.7483], ["O", 0.544, 0.8509, 0.9221], ["O", 0.2713, 0.2209, 0.8748]]}, "structure_after_r2scan": {"lattice_angstrom": [[9.228, 5.328, 0.0], [-9.228, 5.328, 0.0], [0.0, 0.0, 46.979]], "sites_fractional": [["Si", 0.997, 0.498, 0.5844], ["Si", 0.1605, 0.8306, 0.5818], ["Si", 0.0039, 0.9951, 0.5833], ["Si", 0.1709, 0.3383, 0.5841], ["Si", 0.331, 0.6664, 0.5814], ["Si", 0.3422, 0.1711, 0.5852], ["Si", 0.5056, 0.5032, 0.5818], ["Si", 0.6708, 0.8381, 0.5819], ["Si", 0.4963, 0.996, 0.5845], ["Si", 0.6709, 0.3334, 0.5828], ["Si", 0.8259, 0.664, 0.5832], ["Si", 0.833, 0.1594, 0.5839], ["C", 0.1629, 0.6645, 0.5697], ["C", 0.3324, 0.9997, 0.5709], ["C", 0.171, 0.1683, 0.5722], ["C", 0.3362, 0.5009, 0.5696], ["C", 0.5008, 0.834, 0.57], ["C", 0.5038, 0.3344, 0.5699], ["C", 0.6667, 0.6705, 0.5686], ["C", 0.8395, 0.0003, 0.5692], ["C", 0.666, 0.1625, 0.5711], ["C", 0.8339, 0.5014, 0.5699], ["C", 0.9948, 0.8284, 0.5688], ["C", 0.999, 0.3311, 0.5715], ["Si", 0.165, 0.6659, 0.5296], ["Si", 0.3335, 0.0004, 0.5302], ["Si", 0.1676, 0.167, 0.5306], ["Si", 0.334, 0.5, 0.5296], ["Si", 0.5003, 0.8337, 0.5297], ["Si", 0.5004, 0.3331, 0.5298], ["Si", 0.6669, 0.6677, 0.5291], ["Si", 0.835, 0.0001, 0.5295], ["Si", 0.6663, 0.1654, 0.5303], ["Si", 0.8338, 0.5008, 0.5298], ["Si", 0.9981, 0.8318, 0.5293], ["Si", 0.9994, 0.3326, 0.5304], ["C", 0.1667, 0.5, 0.5164], ["C", 0.3333, 0.8333, 0.5164], ["C", 0.1667, 1.0, 0.5164], ["C", 0.3333, 0.3333, 0.5164], ["C", 0.5, 0.6667, 0.5164], ["C", 0.5, 0.1667, 0.5164], ["C", 0.6667, 0.5, 0.5164], ["C", 0.8333, 0.8333, 0.5164], ["C", 0.6667, 1.0, 0.5164], ["C", 0.8333, 0.3333, 0.5164], ["C", 0.0, 0.6667, 0.5164], ["C", 0.0, 0.1667, 0.5164], ["Si", 0.1667, 0.5, 0.4761], ["Si", 0.3333, 0.8333, 0.4761], ["Si", 0.1667, 1.0, 0.4761], ["Si", 0.3333, 0.3333, 0.4761], ["Si", 0.5, 0.6667, 0.4761], ["Si", 0.5, 0.1667, 0.4761], ["Si", 0.6667, 0.5, 0.4761], ["Si", 0.8333, 0.8333, 0.4761], ["Si", 0.6667, 1.0, 0.4761], ["Si", 0.8333, 0.3333, 0.4761], ["Si", 0.0, 0.6667, 0.4761], ["Si", 0.0, 0.1667, 0.4761], ["C", 0.1667, 0.6667, 0.4627], ["C", 0.3333, 0.0, 0.4627], ["C", 0.1667, 0.1667, 0.4627], ["C", 0.3333, 0.5, 0.4627], ["C", 0.5, 0.8333, 0.4627], ["C", 0.5, 0.3333, 0.4627], ["C", 0.6667, 0.6667, 0.4627], ["C", 0.8333, 0.0, 0.4627], ["C", 0.6667, 0.1667, 0.4627], ["C", 0.8333, 0.5, 0.4627], ["C", 0.0, 0.8333, 0.4627], ["C", 0.0, 0.3333, 0.4627], ["Si", 0.1667, 0.6667, 0.4225], ["Si", 0.3333, 0.0, 0.4225], ["Si", 0.1667, 0.1667, 0.4225], ["Si", 0.3333, 0.5, 0.4225], ["Si", 0.5, 0.8333, 0.4225], ["Si", 0.5, 0.3333, 0.4225], ["Si", 0.6667, 0.6667, 0.4225], ["Si", 0.8333, 0.0, 0.4225], ["Si", 0.6667, 0.1667, 0.4225], ["Si", 0.8333, 0.5, 0.4225], ["Si", 0.0, 0.8333, 0.4225], ["Si", 0.0, 0.3333, 0.4225], ["C", 1.0, 0.5, 0.4093], ["C", 0.1667, 0.8333, 0.4093], ["C", 0.0, 0.0, 0.4093], ["C", 0.1667, 0.3333, 0.4093], ["C", 0.3333, 0.6667, 0.4093], ["C", 0.3333, 0.1667, 0.4093], ["C", 0.5, 0.5, 0.4093], ["C", 0.6667, 0.8333, 0.4093], ["C", 0.5, 1.0, 0.4093], ["C", 0.6667, 0.3333, 0.4093], ["C", 0.8333, 0.6667, 0.4093], ["C", 0.8333, 0.1667, 0.4093], ["Si", 1.0, 0.5, 0.3689], ["Si", 0.1667, 0.8333, 0.3689], ["Si", 0.0, 0.0, 0.3689], ["Si", 0.1667, 0.3333, 0.3689], ["Si", 0.3333, 0.6667, 0.3689], ["Si", 0.3333, 0.1667, 0.3689], ["Si", 0.5, 0.5, 0.3689], ["Si", 0.6667, 0.8333, 0.3689], ["Si", 0.5, 1.0, 0.3689], ["Si", 0.6667, 0.3333, 0.3689], ["Si", 0.8333, 0.6667, 0.3689], ["Si", 0.8333, 0.1667, 0.3689], ["C", 0.1667, 0.6667, 0.3555], ["C", 0.3333, 0.0, 0.3555], ["C", 0.1667, 0.1667, 0.3555], ["C", 0.3333, 0.5, 0.3555], ["C", 0.5, 0.8333, 0.3555], ["C", 0.5, 0.3333, 0.3555], ["C", 0.6667, 0.6667, 0.3555], ["C", 0.8333, 0.0, 0.3555], ["C", 0.6667, 0.1667, 0.3555], ["C", 0.8333, 0.5, 0.3555], ["C", 0.0, 0.8333, 0.3555], ["C", 0.0, 0.3333, 0.3555], ["H", 0.1667, 0.6667, 0.3327], ["H", 0.3333, 0.0, 0.3327], ["H", 0.1667, 0.1667, 0.3327], ["H", 0.3333, 0.5, 0.3327], ["H", 0.5, 0.8333, 0.3327], ["H", 0.5, 0.3333, 0.3327], ["H", 0.6667, 0.6667, 0.3327], ["H", 0.8333, 0.0, 0.3327], ["H", 0.6667, 0.1667, 0.3327], ["H", 0.8333, 0.5, 0.3327], ["H", 0.0, 0.8333, 0.3327], ["H", 0.0, 0.3333, 0.3327], ["Si", 0.0025, 0.5038, 0.0004], ["Si", 0.1717, 0.8387, 0.9992], ["Si", 0.9899, 0.9942, 0.0004], ["Si", 0.1642, 0.3327, 0.0003], ["Si", 0.3258, 0.6637, 0.0009], ["Si", 0.3373, 0.1708, 0.9974], ["Si", 0.4963, 0.5048, 0.0002], ["Si", 0.6675, 0.8364, 0.001], ["Si", 0.5005, 0.9923, 0.9994], ["Si", 0.6603, 0.3295, 0.0001], ["Si", 0.8317, 0.6635, 0.0005], ["Si", 0.8345, 0.1713, 0.0005], ["C", 0.1655, 0.6711, 0.0142], ["C", 0.3381, 0.0044, 0.0124], ["C", 0.1638, 0.1621, 0.0111], ["C", 0.3297, 0.499, 0.0149], ["C", 0.4975, 0.8279, 0.014], ["C", 0.498, 0.3363, 0.0133], ["C", 0.6681, 0.6681, 0.0131], ["C", 0.8322, 0.0035, 0.0147], ["C", 0.6646, 0.1644, 0.0126], ["C", 0.831, 0.4965, 0.0126], ["C", 0.0, 0.8319, 0.0123], ["C", 1.0, 0.3357, 0.0137], ["Si", 0.1668, 0.6677, 0.0538], ["Si", 0.3347, 0.0013, 0.053], ["Si", 0.1664, 0.1657, 0.0528], ["Si", 0.3326, 0.4998, 0.0541], ["Si", 0.4993, 0.8319, 0.0538], ["Si", 0.499, 0.3336, 0.0533], ["Si", 0.6666, 0.6667, 0.0535], ["Si", 0.8332, 0.001, 0.0541], ["Si", 0.6659, 0.1657, 0.0533], ["Si", 0.8328, 0.499, 0.0533], ["Si", 0.0004, 0.8329, 0.0532], ["Si", 0.0002, 0.3338, 0.0537], ["C", 0.1667, 0.5, 0.0669], ["C", 0.3333, 0.8333, 0.0669], ["C", 0.1667, 1.0, 0.0669], ["C", 0.3333, 0.3333, 0.0669], ["C", 0.5, 0.6667, 0.0669], ["C", 0.5, 0.1667, 0.0669], ["C", 0.6667, 0.5, 0.0669], ["C", 0.8333, 0.8333, 0.0669], ["C", 0.6667, 1.0, 0.0669], ["C", 0.8333, 0.3333, 0.0669], ["C", 0.0, 0.6667, 0.0669], ["C", 0.0, 0.1667, 0.0669], ["Si", 0.1667, 0.5, 0.1072], ["Si", 0.3333, 0.8333, 0.1072], ["Si", 0.1667, 1.0, 0.1072], ["Si", 0.3333, 0.3333, 0.1072], ["Si", 0.5, 0.6667, 0.1072], ["Si", 0.5, 0.1667, 0.1072], ["Si", 0.6667, 0.5, 0.1072], ["Si", 0.8333, 0.8333, 0.1072], ["Si", 0.6667, 1.0, 0.1072], ["Si", 0.8333, 0.3333, 0.1072], ["Si", 0.0, 0.6667, 0.1072], ["Si", 0.0, 0.1667, 0.1072], ["C", 0.1667, 0.6667, 0.1206], ["C", 0.3333, 0.0, 0.1206], ["C", 0.1667, 0.1667, 0.1206], ["C", 0.3333, 0.5, 0.1206], ["C", 0.5, 0.8333, 0.1206], ["C", 0.5, 0.3333, 0.1206], ["C", 0.6667, 0.6667, 0.1206], ["C", 0.8333, 0.0, 0.1206], ["C", 0.6667, 0.1667, 0.1206], ["C", 0.8333, 0.5, 0.1206], ["C", 0.0, 0.8333, 0.1206], ["C", 0.0, 0.3333, 0.1206], ["Si", 0.1667, 0.6667, 0.1608], ["Si", 0.3333, 0.0, 0.1608], ["Si", 0.1667, 0.1667, 0.1608], ["Si", 0.3333, 0.5, 0.1608], ["Si", 0.5, 0.8333, 0.1608], ["Si", 0.5, 0.3333, 0.1608], ["Si", 0.6667, 0.6667, 0.1608], ["Si", 0.8333, 0.0, 0.1608], ["Si", 0.6667, 0.1667, 0.1608], ["Si", 0.8333, 0.5, 0.1608], ["Si", 0.0, 0.8333, 0.1608], ["Si", 0.0, 0.3333, 0.1608], ["C", 1.0, 0.5, 0.1741], ["C", 0.1667, 0.8333, 0.1741], ["C", 0.0, 0.0, 0.1741], ["C", 0.1667, 0.3333, 0.1741], ["C", 0.3333, 0.6667, 0.1741], ["C", 0.3333, 0.1667, 0.1741], ["C", 0.5, 0.5, 0.1741], ["C", 0.6667, 0.8333, 0.1741], ["C", 0.5, 1.0, 0.1741], ["C", 0.6667, 0.3333, 0.1741], ["C", 0.8333, 0.6667, 0.1741], ["C", 0.8333, 0.1667, 0.1741], ["Si", 1.0, 0.5, 0.2144], ["Si", 0.1667, 0.8333, 0.2144], ["Si", 0.0, 0.0, 0.2144], ["Si", 0.1667, 0.3333, 0.2144], ["Si", 0.3333, 0.6667, 0.2144], ["Si", 0.3333, 0.1667, 0.2144], ["Si", 0.5, 0.5, 0.2144], ["Si", 0.6667, 0.8333, 0.2144], ["Si", 0.5, 1.0, 0.2144], ["Si", 0.6667, 0.3333, 0.2144], ["Si", 0.8333, 0.6667, 0.2144], ["Si", 0.8333, 0.1667, 0.2144], ["C", 0.1667, 0.6667, 0.2278], ["C", 0.3333, 0.0, 0.2278], ["C", 0.1667, 0.1667, 0.2278], ["C", 0.3333, 0.5, 0.2278], ["C", 0.5, 0.8333, 0.2278], ["C", 0.5, 0.3333, 0.2278], ["C", 0.6667, 0.6667, 0.2278], ["C", 0.8333, 0.0, 0.2278], ["C", 0.6667, 0.1667, 0.2278], ["C", 0.8333, 0.5, 0.2278], ["C", 0.0, 0.8333, 0.2278], ["C", 0.0, 0.3333, 0.2278], ["H", 0.1667, 0.6667, 0.2506], ["H", 0.3333, 0.0, 0.2506], ["H", 0.1667, 0.1667, 0.2506], ["H", 0.3333, 0.5, 0.2506], ["H", 0.5, 0.8333, 0.2506], ["H", 0.5, 0.3333, 0.2506], ["H", 0.6667, 0.6667, 0.2506], ["H", 0.8333, 0.0, 0.2506], ["H", 0.6667, 0.1667, 0.2506], ["H", 0.8333, 0.5, 0.2506], ["H", 0.0, 0.8333, 0.2506], ["H", 0.0, 0.3333, 0.2506], ["O", 0.1708, 0.0189, 0.9291], ["B", 0.4757, 0.84, 0.7164], ["B", 0.0408, 0.2514, 0.7783], ["B", 0.8196, 0.9189, 0.6811], ["O", 0.3915, 0.4872, 0.8544], ["O", 0.44, 0.7852, 0.8293], ["B", 0.3201, 0.5088, 0.9627], ["B", 0.7558, 0.4067, 0.8161], ["B", 0.4161, 0.3747, 0.859], ["O", 0.639, 0.6414, 0.6583], ["O", 0.3954, 0.8037, 0.78], ["O", 0.9377, 0.2891, 0.7795], ["O", 0.3719, 0.1864, 0.6197], ["B", 0.8156, 0.2026, 0.7639], ["B", 0.5141, 0.7282, 0.9054], ["B", 0.2156, 0.1927, 0.6786], ["B", 0.5965, 0.5638, 0.6836], ["O", 0.9485, 0.9711, 0.9662], ["N", 0.4908, 0.9479, 0.963], ["B", 0.2097, 0.9205, 0.936], ["B", 0.5173, 0.5208, 0.9365], ["O", 0.3136, 0.6717, 0.6152], ["B", 0.4832, 0.4647, 0.7293], ["N", 0.832, 0.8517, 0.7025], ["O", 0.9927, 0.7215, 0.7878], ["O", 0.3225, 0.9149, 0.922], ["N", 0.8961, 0.7109, 0.9133], ["O", 0.8, 0.9875, 0.6601], ["B", 0.0982, 0.1673, 0.7276], ["B", 0.8945, 0.1739, 0.94], ["N", 0.6685, 0.7988, 0.8406], ["B", 0.6553, 0.0685, 0.743], ["B", 0.6899, 0.3224, 0.6451], ["B", 0.3614, 0.5702, 0.702], ["N", 0.2188, 0.254, 0.9208], ["B", 0.8608, 0.6797, 0.9391], ["B", 0.0641, 0.7914, 0.7629], ["N", 0.086, 0.1877, 0.756], ["N", 0.5499, 0.7064, 0.7939], ["O", 0.2147, 0.475, 0.7033], ["N", 0.3028, 0.1303, 0.6697], ["O", 0.8725, 0.0326, 0.8471], ["O", 0.1968, 0.0648, 0.783], ["O", 0.2315, 0.305, 0.6621], ["B", 0.4154, 0.1975, 0.648], ["N", 0.0127, 0.5083, 0.875], ["O", 0.2248, 0.4953, 0.887], ["B", 0.4589, 0.7701, 0.801], ["O", 0.9851, 0.4915, 0.6187], ["O", 0.8236, 0.1234, 0.6187], ["O", 0.3529, 0.5487, 0.6522], ["B", 0.2556, 0.4075, 0.6436], ["B", 0.6753, 0.7492, 0.8126], ["B", 0.239, 0.9793, 0.6655], ["B", 0.091, 0.4529, 0.6905], ["N", 0.8244, 0.3716, 0.6608], ["N", 0.6647, 0.1408, 0.7704], ["B", 0.1241, 0.5369, 0.895], ["O", 0.9624, 0.3921, 0.7047], ["B", 0.2551, 0.1609, 0.9371], ["B", 0.9217, 0.5544, 0.8601], ["N", 0.8593, 0.439, 0.8388], ["B", 0.4988, 0.6011, 0.7732], ["N", 0.6816, 0.8681, 0.9646], ["B", 0.6463, 0.4001, 0.7101], ["N", 0.4754, 0.5306, 0.7022], ["O", 0.8211, 0.6514, 0.9656], ["O", 0.8978, 0.6671, 0.8622], ["O", 0.8452, 0.0377, 0.9293], ["O", 0.0889, 0.4884, 0.6621], ["O", 0.3934, 0.7114, 0.7067], ["B", 0.1371, 0.3, 0.9369], ["O", 0.0197, 0.5251, 0.9657], ["O", 0.0107, 0.9702, 0.6183], ["N", 0.5453, 0.9683, 0.7261], ["O", 0.6925, 0.3403, 0.6166], ["O", 0.1349, 0.8313, 0.6161], ["O", 0.3276, 0.9226, 0.6603], ["B", 0.8046, 0.892, 0.8558], ["O", 0.1384, 0.5957, 0.9217], ["N", 0.44, 0.4987, 0.7551], ["O", 0.6325, 0.3177, 0.9657], ["O", 0.0085, 0.2887, 0.9271], ["B", 0.2033, 0.2303, 0.8899], ["O", 0.8545, 0.8496, 0.8782], ["O", 0.1131, 0.2321, 0.8013], ["O", 0.7928, 0.6584, 0.6182], ["B", 0.8827, 0.7411, 0.8847], ["O", 0.535, 0.3784, 0.8468], ["B", 0.8338, 0.3615, 0.6919], ["O", 0.4869, 0.9897, 0.6196], ["B", 0.5696, 0.148, 0.7907], ["O", 0.5321, 0.5186, 0.6163], ["B", 0.9138, 0.8282, 0.7215], ["B", 0.8237, 0.9497, 0.9526], ["B", 0.3378, 0.8942, 0.7763], ["B", 0.977, 0.1634, 0.8573], ["O", 0.1852, 0.3665, 0.6179], ["B", 0.377, 0.6741, 0.6404], ["B", 0.3528, 0.8984, 0.95], ["O", 0.7651, 0.5182, 0.8003], ["B", 0.658, 0.6088, 0.6314], ["B", 0.3231, 0.0977, 0.797], ["N", 0.3659, 0.2026, 0.9599], ["N", 0.4127, 0.0406, 0.7882], ["B", 0.5716, 0.8861, 0.9494], ["O", 0.0902, 0.8983, 0.6601], ["N", 0.4669, 0.5296, 0.9648], ["O", 0.6911, 0.8618, 0.6169], ["N", 0.2067, 0.8518, 0.963], ["B", 0.1466, 0.5853, 0.9502], ["O", 0.6852, 0.5092, 0.6905], ["O", 0.7986, 0.7537, 0.803], ["B", 0.4228, 0.9085, 0.6438], ["O", 0.547, 0.4123, 0.9308], ["B", 0.5276, 0.7737, 0.8497], ["O", 0.5225, 0.6089, 0.9151], ["O", 0.8072, 0.1331, 0.7383], ["N", 0.6194, 0.2643, 0.8118], ["O", 0.721, 0.3273, 0.7101], ["N", 0.4594, 0.7161, 0.877], ["O", 0.0769, 0.1731, 0.8762], ["B", 0.9489, 0.3922, 0.8533], ["B", 0.8539, 0.6652, 0.797], ["N", 0.1234, 0.1474, 0.702], ["O", 0.2102, 0.8376, 0.7622], ["B", 0.9648, 0.4492, 0.6466], ["B", 0.7723, 0.9898, 0.6314], ["O", 0.3646, 0.196, 0.8184], ["O", 0.4575, 0.8057, 0.6528], ["O", 0.9664, 0.2788, 0.8484], ["O", 0.5428, 0.3748, 0.7297], ["B", 0.515, 0.3096, 0.9517], ["B", 0.3526, 0.5624, 0.8726], ["B", 0.0713, 0.8955, 0.6314], ["N", 0.2904, 0.6268, 0.9639], ["B", 0.5077, 0.2762, 0.8263], ["O", 0.5551, 0.2571, 0.6576], ["O", 0.8416, 0.1877, 0.9658], ["N", 0.192, 0.3623, 0.9646], ["B", 0.1443, 0.1546, 0.7811], ["N", 0.9878, 0.8033, 0.7397], ["O", 0.5432, 0.8453, 0.9217], ["O", 0.3297, 0.2627, 0.8764]]}, "definitions": "The barrier for holes is the channel's valence edge less the insulator's, and that for electrons is the insulator's conduction edge less the channel's. By our own rule, the glass's valence edge passes over one filled level for every 20 anions, which in oxides usually puts it 0.2 to 0.7 eV under the highest, and with nitrogen can put it further. Its conduction edge passes over up to as many empty levels that are spread over fewer than ten atoms.", "run_times": ["r²SCAN and HSE06 on the channel's crystal (8 atoms): 8 s on 16 vCPUs (Intel Xeon).", "melt, quench and vibrations of the glass with PET-MAD, 6 runs (136 atoms): 3,403 to 3,578 s each on 4 vCPUs (AMD EPYC).", "r²SCAN relaxation of the glass in the DFT code, 6 runs (136 atoms): 225 to 454 s each on 16 vCPUs (AMD EPYC).", "levels of the glass in the DFT code, once with HSE06 and twice with dielectric-dependent PBE0, 6 runs (136 atoms): 219 to 426 s each on 16 vCPUs (AMD EPYC, Intel Xeon).", "melt and quench of the insulator on the channel with PET-MAD, 10 runs (312 atoms): 802 to 2,754 s each on 16 vCPUs (AMD EPYC, Intel Xeon).", "r²SCAN relaxation of the stack in the DFT code, 10 runs (408 atoms): 180 to 572 s each on 16 vCPUs (Intel Xeon)."]}